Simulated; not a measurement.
{"material": "amorphous Si₀.₇B₀.₃O₀.₄₁N₀.₉₆ on 4H-SiC", "family": "amorphous insulators on GaN and silicon carbide", "design": {"channel": "4H-SiC", "host": "Si", "guest": "B", "share": 0.3, "nitrogen": 0.7}, "what": "one cell of amorphous Si₀.₇B₀.₃O₀.₄₁N₀.₉₆", "formula": "B17N55O23Si40", "method": "Quenched from the melt with the learned potential PET-MAD, which also gave the vibrations, and relaxed with its cell in r²SCAN (our DFT code). The gap with vibrations is from one snapshot, so its difference from the gap at rest is noisy. A gap is at Γ. It passes over one filled level for every 20 anions, and up to as many empty ones that are spread over fewer than ten atoms. The optical permittivity is from r²SCAN in VASP.", "check_against_measurements": {"summary": "Barriers for holes were compared with 18 photoemission values from three groups, mostly of simple oxides on GaN. A change of insulator within one group's values was 0.63 eV off, against 1.03 eV for predicting no change, but among the metal oxides alone it was hardly better than predicting no change. Barriers for electrons failed the same check (1.6 eV off, no better than no change), and oxynitrides, the interface's own dipole and the other properties are unchecked.", "properties": {"barrier for holes": {"bar": "missed, with an error in a change of 0.63 eV, where 0.5 was allowed and predicting no change gives 1.03", "least_change_taken_as_resolved": "0.65 eV"}}, "failed": {"barrier for electrons": "an error in a change of 1.63 eV, against a bar of 0.50 and 1.60 for predicting no change"}}, "known_limit": "Against 12 measured cases on GaN and SiC, ten of this method's conduction edges were within about 0.8 eV, as often high as low. MgO's was about 3 eV too low, and that of an oxide of Al and Ti 1.5 eV too high. So a change in the barrier for electrons between insulators was no better than predicting none.", "caveats": ["By our own rule, a cell is partly crystallised if its cations' strongest Bragg peak is over half a perfect crystal's. Glassy ones have 0.15 to 0.4 of it, and some lie between.", "The hybrid's gaps of these glasses can miss those of real films by about 2 eV either way. Silica's is 9.9 eV against a measured 8.9 (Afanas'ev and Stesmans, 2000), and MgO's barriers on GaN are 2.3 eV for holes and 0.1 for electrons, against a measured 1.2 and 2.8 (Supardan and colleagues, 2019)."], "quench_ps": 13.8, "partly_crystallised": false, "density_g_cm3": 2.423, "optical_permittivity_zz": 3.136, "gap_ev": {"r2scan": 3.998, "hse06": 4.901, "dielectric_dependent_pbe0": 6.256, "dielectric_dependent_pbe0_with_vibrations": 6.032}, "cations": {"B": {"anions_around": 3.0, "median_bond_angstrom": 1.459}, "Si": {"anions_around": 3.95, "median_bond_angstrom": 1.712}}, "largest_force_left_ev_angstrom": 0.049, "structure_from_learned_potential": {"lattice_angstrom": [[11.896, 0.0, 0.0], [0.0, 11.896, 0.0], [0.0, 0.0, 11.896]], "sites_fractional": [["O", 0.8431, 0.6518, 0.2507], ["N", 0.8276, 0.7994, 0.042], ["Si", 0.7645, 0.5606, 0.8207], ["N", 0.3945, 0.1432, 0.4433], ["N", 0.3636, 0.4505, 0.5334], ["Si", 0.9669, 0.7618, 0.0543], ["O", 0.5531, 0.0566, 0.293], ["B", 0.1707, 0.3392, 0.8215], ["Si", 0.7226, 0.4145, 0.9956], ["N", 0.3765, 0.7902, 0.4964], ["N", 0.1186, 0.0521, 0.1141], ["Si", 0.9385, 0.7342, 0.3068], ["B", 0.4225, 0.8111, 0.608], ["Si", 0.2788, 0.8429, 0.3912], ["N", 0.2176, 0.2705, 0.1393], ["N", 0.7746, 0.0477, 0.3845], ["Si", 0.7823, 0.9443, 0.0602], ["Si", 0.8857, 0.0848, 0.69], ["N", 0.0144, 0.7833, 0.1927], ["Si", 0.5502, 0.2359, 0.9564], ["N", 0.8668, 0.9886, 0.1682], ["N", 0.9255, 0.4444, 0.1754], ["Si", 0.7344, 0.6788, 0.0364], ["N", 0.2279, 0.3049, 0.9252], ["B", 0.9899, 0.2215, 0.7708], ["N", 0.7352, 0.4734, 0.3242], ["N", 0.7423, 0.816, 0.5845], ["N", 0.2062, 0.12, 0.3215], ["N", 0.7604, 0.102, 0.6241], ["Si", 0.3421, 0.7796, 0.1459], ["O", 0.4739, 0.9528, 0.9003], ["O", 0.4205, 0.4807, 0.0296], ["N", 0.5965, 0.8911, 0.4461], ["B", 0.2039, 0.5171, 0.2486], ["N", 0.6033, 0.3442, 0.0361], ["N", 0.6204, 0.1274, 0.4906], ["B", 0.0102, 0.6677, 0.5159], ["Si", 0.3434, 0.4715, 0.6799], ["Si", 0.4934, 0.1736, 0.5437], ["Si", 0.505, 0.4323, 0.5689], ["O", 0.7291, 0.6663, 0.8997], ["Si", 0.6362, 0.0183, 0.3931], ["O", 0.1364, 0.749, 0.7181], ["Si", 0.5113, 0.9851, 0.0344], ["B", 0.309, 0.3379, 0.1938], ["N", 0.1282, 0.5856, 0.1834], ["Si", 0.1148, 0.0327, 0.3849], ["B", 0.1732, 0.3187, 0.0343], ["Si", 0.5239, 0.6382, 0.2004], ["O", 0.7571, 0.6068, 0.4811], ["Si", 0.9398, 0.3255, 0.0894], ["N", 0.2603, 0.7607, 0.2758], ["Si", 0.7868, 0.1841, 0.9155], ["Si", 0.4811, 0.8225, 0.3947], ["B", 0.5736, 0.8272, 0.1028], ["O", 0.6899, 0.457, 0.8683], ["B", 0.1707, 0.8287, 0.9773], ["N", 0.9956, 0.0477, 0.3163], ["N", 0.7477, 0.5356, 0.08], ["O", 0.2082, 0.2967, 0.497], ["O", 0.0831, 0.5368, 0.7586], ["O", 0.1608, 0.9042, 0.4145], ["N", 0.5386, 0.4949, 0.2201], ["N", 0.8238, 0.307, 0.997], ["N", 0.0504, 0.3265, 0.7981], ["N", 0.5066, 0.1292, 0.0445], ["Si", 0.5428, 0.225, 0.7501], ["Si", 0.9808, 0.4462, 0.7478], ["B", 0.3323, 0.3094, 0.8542], ["B", 0.6286, 0.8389, 0.5541], ["O", 0.7862, 0.0577, 0.9765], ["N", 0.6499, 0.2056, 0.8563], ["Si", 0.2681, 0.4091, 0.4391], ["Si", 0.2684, 0.208, 0.411], ["N", 0.8878, 0.8477, 0.3867], ["O", 0.4813, 0.4922, 0.6929], ["N", 0.2923, 0.4645, 0.185], ["O", 0.7391, 0.6031, 0.6949], ["N", 0.8388, 0.2738, 0.4779], ["Si", 0.8785, 0.8555, 0.5381], ["Si", 0.993, 0.0749, 0.1706], ["N", 0.6383, 0.9241, 0.0672], ["N", 0.0102, 0.1564, 0.6722], ["N", 0.1739, 0.9809, 0.6952], ["N", 0.3621, 0.0988, 0.1876], ["Si", 0.1467, 0.7291, 0.1919], ["Si", 0.8122, 0.5225, 0.2132], ["B", 0.3577, 0.5351, 0.1116], ["Si", 0.7725, 0.1561, 0.4831], ["N", 0.3605, 0.839, 0.7104], ["N", 0.4461, 0.2641, 0.8556], ["N", 0.3964, 0.649, 0.1343], ["O", 0.5184, 0.7149, 0.3175], ["Si", 0.3782, 0.8804, 0.8437], ["O", 0.3111, 0.3236, 0.332], ["O", 0.0542, 0.8249, 0.9658], ["B", 0.7039, 0.5198, 0.4325], ["N", 0.2791, 0.3683, 0.7582], ["Si", 0.0319, 0.5152, 0.102], ["N", 0.3895, 0.9207, 0.3398], ["N", 0.2458, 0.8633, 0.8854], ["Si", 0.8759, 0.9736, 0.3132], ["O", 0.9789, 0.6242, 0.0315], ["N", 0.023, 0.6582, 0.394], ["N", 0.6167, 0.7158, 0.116], ["N", 0.9391, 0.9671, 0.6109], ["O", 0.9511, 0.2054, 0.1493], ["Si", 0.5021, 0.4049, 0.1115], ["N", 0.0671, 0.3861, 0.0399], ["Si", 0.4151, 0.0565, 0.3139], ["O", 0.1196, 0.089, 0.5061], ["Si", 0.2099, 0.8599, 0.7394], ["B", 0.4341, 0.1777, 0.13], ["N", 0.9249, 0.7215, 0.5805], ["N", 0.5187, 0.2953, 0.6175], ["Si", 0.0754, 0.0398, 0.6244], ["Si", 0.7874, 0.6772, 0.5936], ["O", 0.2847, 0.5915, 0.7002], ["N", 0.2176, 0.7839, 0.0763], ["N", 0.8865, 0.1671, 0.8154], ["N", 0.9201, 0.4189, 0.6253], ["N", 0.4236, 0.2949, 0.1557], ["O", 0.5403, 0.803, 0.6204], ["O", 0.8906, 0.5114, 0.8305], ["N", 0.1882, 0.5073, 0.37], ["N", 0.5949, 0.4712, 0.4648], ["Si", 0.6022, 0.4124, 0.3249], ["B", 0.1157, 0.584, 0.4282], ["N", 0.1104, 0.6053, 0.5479], ["Si", 0.2162, 0.1303, 0.1746], ["B", 0.6436, 0.095, 0.6142], ["B", 0.8815, 0.3458, 0.5529], ["N", 0.4542, 0.8665, 0.1068], ["Si", 0.1537, 0.6204, 0.6817], ["N", 0.5364, 0.0994, 0.6709]]}, "structure_after_r2scan": {"lattice_angstrom": [[11.985, -0.183, -0.042], [-0.183, 11.714, -0.167], [-0.042, -0.167, 11.942]], "sites_fractional": [["O", 0.8404, 0.6485, 0.2561], ["N", 0.8289, 0.7959, 0.0409], ["Si", 0.7648, 0.5572, 0.8207], ["N", 0.3987, 0.1506, 0.4411], ["N", 0.3645, 0.4538, 0.5355], ["Si", 0.9672, 0.7594, 0.0532], ["O", 0.5552, 0.0537, 0.2925], ["B", 0.1724, 0.3448, 0.8251], ["Si", 0.7243, 0.4104, 0.9932], ["N", 0.3715, 0.7892, 0.4956], ["N", 0.1168, 0.0467, 0.1166], ["Si", 0.9413, 0.7334, 0.3074], ["B", 0.4188, 0.8112, 0.6071], ["Si", 0.2775, 0.8434, 0.3907], ["N", 0.2242, 0.2666, 0.1374], ["N", 0.775, 0.0483, 0.3844], ["Si", 0.7844, 0.9427, 0.0595], ["Si", 0.8851, 0.0864, 0.6876], ["N", 0.0144, 0.7821, 0.1925], ["Si", 0.5483, 0.2315, 0.9548], ["N", 0.8664, 0.9859, 0.1711], ["N", 0.9246, 0.4424, 0.175], ["Si", 0.7323, 0.677, 0.0362], ["N", 0.2279, 0.304, 0.9256], ["B", 0.9889, 0.2277, 0.7722], ["N", 0.7308, 0.4593, 0.3168], ["N", 0.7397, 0.8043, 0.5781], ["N", 0.2071, 0.1189, 0.3228], ["N", 0.7605, 0.1033, 0.6227], ["Si", 0.3401, 0.7823, 0.1425], ["O", 0.4774, 0.9487, 0.9028], ["O", 0.414, 0.4752, 0.0257], ["N", 0.5955, 0.8915, 0.4505], ["B", 0.2059, 0.5191, 0.2483], ["N", 0.6012, 0.3461, 0.0334], ["N", 0.6226, 0.1318, 0.4888], ["B", 0.0092, 0.6643, 0.5154], ["Si", 0.3439, 0.4795, 0.6828], ["Si", 0.4968, 0.1732, 0.544], ["Si", 0.5012, 0.4311, 0.5732], ["O", 0.7202, 0.6605, 0.9006], ["Si", 0.6369, 0.0175, 0.393], ["O", 0.1353, 0.7582, 0.7044], ["Si", 0.5143, 0.9839, 0.036], ["B", 0.3115, 0.3389, 0.1972], ["N", 0.1302, 0.5845, 0.1836], ["Si", 0.1159, 0.0316, 0.3874], ["B", 0.1752, 0.314, 0.035], ["Si", 0.5182, 0.6487, 0.1939], ["O", 0.7691, 0.58, 0.4871], ["Si", 0.9398, 0.3199, 0.0907], ["N", 0.2604, 0.764, 0.2706], ["Si", 0.7864, 0.1791, 0.9138], ["Si", 0.4769, 0.8249, 0.3984], ["B", 0.5754, 0.8291, 0.1021], ["O", 0.6962, 0.4458, 0.8641], ["B", 0.1698, 0.829, 0.9743], ["N", 0.9969, 0.0477, 0.3199], ["N", 0.7471, 0.5342, 0.0795], ["O", 0.2074, 0.2995, 0.495], ["O", 0.0861, 0.5486, 0.7642], ["O", 0.1596, 0.9015, 0.4143], ["N", 0.5328, 0.5043, 0.2122], ["N", 0.8212, 0.3024, 0.0005], ["N", 0.0519, 0.3346, 0.802], ["N", 0.5062, 0.1295, 0.0477], ["Si", 0.5415, 0.221, 0.7511], ["Si", 0.9841, 0.4538, 0.7539], ["B", 0.3327, 0.3099, 0.8548], ["B", 0.6264, 0.8323, 0.5541], ["O", 0.7911, 0.0528, 0.9739], ["N", 0.6473, 0.1984, 0.8568], ["Si", 0.2665, 0.4142, 0.4394], ["Si", 0.2714, 0.2099, 0.412], ["N", 0.8873, 0.8462, 0.3866], ["O", 0.4823, 0.5008, 0.6942], ["N", 0.2928, 0.4659, 0.1855], ["O", 0.7384, 0.5971, 0.6958], ["N", 0.8346, 0.2834, 0.478], ["Si", 0.8764, 0.8514, 0.5362], ["Si", 0.9942, 0.0718, 0.1745], ["N", 0.641, 0.9256, 0.0664], ["N", 0.0082, 0.1636, 0.6707], ["N", 0.1697, 0.9945, 0.7061], ["N", 0.3634, 0.0971, 0.1895], ["Si", 0.1459, 0.731, 0.1883], ["Si", 0.8127, 0.5189, 0.2092], ["B", 0.353, 0.5339, 0.1074], ["Si", 0.7737, 0.1589, 0.485], ["N", 0.3585, 0.8473, 0.7072], ["N", 0.4446, 0.2597, 0.8548], ["N", 0.3941, 0.651, 0.1251], ["O", 0.512, 0.7171, 0.316], ["Si", 0.3772, 0.8807, 0.8425], ["O", 0.313, 0.3279, 0.3335], ["O", 0.0537, 0.8226, 0.9647], ["B", 0.7123, 0.4965, 0.4348], ["N", 0.2822, 0.3768, 0.7644], ["Si", 0.0331, 0.5118, 0.102], ["N", 0.3894, 0.9239, 0.3462], ["N", 0.2457, 0.8638, 0.8838], ["Si", 0.8756, 0.9731, 0.3155], ["O", 0.9804, 0.6195, 0.0326], ["N", 0.0248, 0.6593, 0.394], ["N", 0.6173, 0.7174, 0.1153], ["N", 0.9372, 0.9679, 0.6099], ["O", 0.9506, 0.2006, 0.1502], ["Si", 0.4986, 0.4057, 0.1036], ["N", 0.0688, 0.3791, 0.0453], ["Si", 0.4182, 0.0582, 0.3139], ["O", 0.1258, 0.0881, 0.51], ["Si", 0.2086, 0.8705, 0.7376], ["B", 0.4357, 0.1773, 0.1337], ["N", 0.9243, 0.7186, 0.5784], ["N", 0.52, 0.2968, 0.6226], ["Si", 0.0748, 0.0455, 0.6272], ["Si", 0.7901, 0.6681, 0.5947], ["O", 0.2844, 0.5998, 0.6973], ["N", 0.2167, 0.786, 0.0729], ["N", 0.8853, 0.1694, 0.8143], ["N", 0.924, 0.4266, 0.6302], ["N", 0.4297, 0.2974, 0.1654], ["O", 0.5364, 0.7971, 0.6183], ["O", 0.8925, 0.5195, 0.8339], ["N", 0.1895, 0.5101, 0.369], ["N", 0.5916, 0.4572, 0.4607], ["Si", 0.592, 0.4446, 0.3187], ["B", 0.1147, 0.584, 0.4273], ["N", 0.1064, 0.5996, 0.5473], ["Si", 0.218, 0.1261, 0.1762], ["B", 0.6446, 0.0957, 0.6119], ["B", 0.8841, 0.3513, 0.5571], ["N", 0.4576, 0.8679, 0.1101], ["Si", 0.1537, 0.6254, 0.6785], ["N", 0.5369, 0.0959, 0.6658]]}, "run_times": ["r²SCAN and HSE06 on the channel's crystal in our DFT code (8 atoms): 8 s on 16 vCPUs (Intel Xeon).", "melt, quench and vibrations of the glass with PET-MAD, 6 runs (135 atoms): 1,531 to 3,110 s each on 4 vCPUs (AMD EPYC, Intel Xeon).", "r²SCAN relaxation of the glass in our DFT code, with no result, 2 runs: 407 to 924 s each on 16 vCPUs (Intel Xeon).", "r²SCAN relaxation of the glass in our DFT code, 4 runs (135 atoms): 185 to 404 s each on 16 vCPUs (Intel Xeon).", "levels of the glass in our DFT code, once with HSE06 and twice with dielectric-dependent PBE0, 4 runs (135 atoms): 255 to 392 s each on 16 vCPUs (Intel Xeon).", "melt and quench of the insulator on the channel with PET-MAD, 10 runs (305 atoms): 1,459 to 2,209 s each on 16 vCPUs (AMD EPYC).", "r²SCAN relaxation of the stack in our DFT code, 10 runs (401 atoms): 203 to 559 s each on 16 vCPUs (Intel Xeon)."]}